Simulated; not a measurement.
{"material": "amorphous Y₂O₃", "defect": "Gd in place of Y", "method": "These results are calculated by density functional theory, in the hybrid HSE06 unless a key names another functional. The film is modelled by 6 periodic cells, with no surface, which were chosen from 12 for a low energy and a wide gap. First the learned potential PET-MAD-S 1.6 quenched them from the melt at about 600 K/ps, with springs to keep hot anions from pairing. r²SCAN then aged each by keeping whichever of over 100 local disturbances lowered it, and r²SCAN+rVV10 relaxed it to zero stress. Plain r²SCAN then relaxed its atoms once more. Each site is a random Y atom of a cell. The film only relaxes about the defect, and isn't melted or annealed with it, so an impurity that was there during growth may be bonded otherwise. Our plane-wave PAW DFT code relaxed each charge at fixed volume and spin, first in r²SCAN (500 eV) from distorted starts and from the neighbouring charges' structures, and then in HSE06 (450 eV) from the best of those, at the k-point (¼, ¼, ¼), with Γ too for the band edges. Spin–orbit coupling and zero-point motion are left out. Charged cells have Kumagai and Oba's correction, and vertical levels that of Gake et al., both in our own code, with the film's dielectric constants from perturbation theory in r²SCAN, at Γ in one to three of its cells.", "known_error": "In our tests, mostly on vacancies, H and main-group guests in oxides and nitrides, a site's thermodynamic level in HSE06 moved by 0.05 eV in VASP at the same structures (root mean square), by 0.2 in a cell four times as large, and by 0.2 with 60% more starts, which moved a mean of six sites by 0.1. Most hardly moved, and a few by 1 eV or more. Those starts moved HSE06's vertical levels by 0.4 eV, and formation energies in both HSE06 and r²SCAN by 0.2, apart from two sites in Si₃N₄. Where we compared them, HSE06's gaps of such cells lay from about 1.5 eV under measured ones (SiO₂ and AlN) to about 1 over (Nb₂O₅), so whether a level near an edge is in a real film's gap isn't settled.", "check_against_measurements": "In HSE06, eleven vertical levels in amorphous oxides were 0.9 eV from measured absorption, photoemission and detrapping energies (root mean square), which misses our bar of 0.6, though an absorption also has the attraction that these leave out. The error in a change was 1.2 eV, against 2.1 for predicting none. HSE06's thermodynamic levels in two silicate glasses failed against redox potentials in melts: under 80% of pairs were in order, and changes were worse than predicting none. A melt compensates each charge and these cells don't, and the errors follow the defect's charge, by about 1 eV for each unit.", "warnings": ["Where a relaxed state has an unpaired hole on the film's anions, its spin was only tried parallel to the 4f shell's."], "definitions": "A level is the Fermi level at which two relaxed charges are equal in energy, whatever barrier lies between them. A vertical level keeps the atoms of its first charge, and has no attraction between electron and hole. Each method's edges are its own highest filled and lowest empty levels of the same cell with nothing added. They can be tail states, and they and the film's own traps can lie on the miscoordinated atoms that a fast quench leaves. U is the level at which a charge gains an electron less that at which it loses one. It is given only at sites where every carrier is on or beside the defect, and the spin on the Gd changes in both steps with no bond between anions made or broken, so its mean needn't be the difference of the mean levels. A carrier counts as spread if under about half of it lies in a sphere of 15 atoms' volume. So small a cell can't hold a shallow, hydrogen-like state. A state with no unpaired electron is spin-restricted. Each method has its own state of each charge, which is the lowest that it found, except that one with a spread carrier has to be 0.7 eV lower to count, and one with a carrier trapped elsewhere 0.5 eV. Charges that weren't tried can be lower, as the film itself can trap further carriers. A bond is any contact within 0.45 Å of the covalent radii's sum that no third atom bridges at over 80°. Formation energies have the Fermi level at the method's own valence edge, and exchange atoms with hcp Gd and hcp Y. They leave out what the glass itself gained, where undoing the defect shows a gain. If the Gd held all the change, its formal valence would be the charge plus 3. An atom's spin or share is that in its Voronoi cell.", "charges_tried": ["+1", "0", "−1"], "site": "3 of 6", "place_angstrom": [3.5, 6.97, 0.63], "bonds_of_the_Y_that_was_there_in_r2scan": "O at 2.13, O at 2.23, O at 2.24, O at 2.27, O at 2.28, O at 2.78 Å", "the_host_cells_atoms_by_number_of_bonds_in_r2scan": {"O": {"3": 8, "4": 50, "5": 5}, "Y": {"5": 8, "6": 29, "7": 5}}, "structure_before_relaxing_made_from_the_r2scan_host": {"lattice_angstrom": [[11.461, 0.265, 0.094], [0.265, 11.883, 0.125], [0.094, 0.125, 11.383]], "positions_angstrom": {"O1": [6.71, 1.31, 3.44], "O2": [4.58, 6.41, 10.09], "O3": [4.72, 5.18, 1.33], "O4": [3.62, 2.58, 8.12], "O5": [1.41, 2.02, 0.9], "O6": [9.84, 6.15, 3.15], "O7": [6.94, 0.76, 10.71], "O8": [3.59, 11.79, 5.67], "O9": [6.37, 10.37, 5.08], "O10": [2.15, 11.18, 8.25], "O11": [0.48, 10.54, 5.51], "O12": [2.15, 4.86, 11.24], "O13": [4.15, 1.92, 2.2], "O14": [1.6, 4.61, 2.91], "O15": [4.21, 11.12, 2.87], "O16": [2.88, 2.6, 5.21], "O17": [5.67, 2.54, 5.7], "O18": [8.7, 9.06, 3.64], "O19": [7.42, 6.36, 9.62], "O20": [11.04, 9.71, 8.73], "O21": [11.28, 8.02, 6.42], "O22": [7.31, 3.06, 0.83], "O23": [10.63, 5.05, 0.71], "O24": [3.86, 7.91, 2.62], "O25": [1.41, 9.98, 10.68], "O26": [9.98, 2.4, 0.68], "O27": [8.78, 3.75, 6.61], "O28": [8.49, 0.6, 5.7], "O29": [8.32, 6.71, 6.5], "O30": [1.1, 4.23, 8.65], "O31": [-0.27, 1.74, 9.38], "O32": [0.36, 8.18, 3.08], "O33": [2.91, 9.12, 5.62], "O34": [4.68, 5.31, 4.42], "O35": [1.42, 7.47, 0.61], "O36": [7.16, 11.08, 1.8], "O37": [1.02, 0.93, 3.74], "O38": [6.87, 3.22, 9.31], "O39": [7.2, 8.75, 0.53], "O40": [5.21, 5.1, 7.82], "O41": [10.17, 2.69, 3.69], "O42": [10.24, 11.42, 3.48], "O43": [10.7, 6.84, 9.01], "O44": [4.76, 9.11, 8.6], "O45": [5.89, 11.78, 7.91], "O46": [9.0, 0.25, 9.08], "O47": [8.81, 9.64, 6.3], "O48": [10.35, 11.24, 0.39], "O49": [10.15, 7.96, 0.41], "O50": [6.57, 7.58, 3.22], "O51": [7.8, 4.4, 3.88], "O52": [0.31, 1.78, 6.39], "O53": [4.58, 9.03, 11.45], "O54": [4.51, 3.21, 10.85], "O55": [9.44, 4.22, 9.52], "O56": [1.48, 11.01, 1.97], "O57": [2.05, 7.65, 8.48], "O58": [11.37, 4.82, 5.98], "O59": [4.24, 12.1, 10.81], "O60": [2.87, 5.96, 6.44], "O61": [7.75, 5.72, 1.06], "O62": [5.25, 7.91, 6.1], "O63": [7.92, 9.5, 9.15], "Y64": [11.04, 1.03, 2.0], "Y65": [9.46, 8.31, 7.87], "Y66": [5.46, 9.4, 2.04], "Y67": [8.03, 11.24, 3.84], "Y68": [7.23, 8.31, 5.23], "Y69": [8.01, 11.31, 7.62], "Y70": [7.66, 2.53, 5.04], "Y71": [4.81, 10.2, 6.58], "Y72": [10.77, 3.45, 7.81], "Y73": [10.59, 9.27, 4.7], "Y74": [9.08, 3.98, 2.0], "Y75": [9.42, 5.37, 5.15], "Y76": [1.3, 9.39, 7.14], "Y77": [10.61, 0.78, 5.13], "Y78": [6.14, 5.49, 2.93], "Y79": [0.55, 7.94, 10.06], "Y80": [7.42, 4.87, 7.98], "Y81": [0.34, 3.37, 10.84], "Y82": [11.73, 9.68, 1.36], "Y83": [3.05, 3.69, 1.46], "Y84": [4.22, 4.07, 6.13], "Y85": [2.85, 0.4, 1.17], "Y86": [11.43, 11.69, 9.73], "Y87": [4.18, 7.09, 7.9], "Y88": [8.35, 10.78, 11.15], "Y89": [3.31, 4.37, 9.44], "Y90": [0.86, 6.01, 7.26], "Y91": [8.53, 7.68, 1.98], "Y92": [6.23, 4.71, 11.03], "Y93": [2.33, 1.22, 7.0], "Y94": [0.31, 6.13, 2.0], "Y95": [6.3, 8.26, 10.08], "Y96": [3.45, 10.3, 9.93], "Y97": [6.14, 1.29, 1.32], "Y98": [5.28, 1.55, 9.31], "Y99": [0.92, 3.1, 4.39], "Y100": [3.65, 7.23, 4.65], "Y101": [4.55, 1.22, 4.29], "Y102": [9.39, 6.13, 10.63], "Y103": [8.68, 2.21, 10.31], "Y104": [2.3, 10.75, 4.1], "Gd105": [3.5, 6.97, 0.63]}}, "gap_in_hse06_ev": 5.29, "gap_in_r2scan_ev": 4.3, "levels": [{"charges": "+1/0", "above_valence_edge_in_hse06_ev": 0.69, "below_conduction_edge_in_hse06_ev": 4.6, "above_valence_edge_in_r2scan_ev": 0.04, "notes_on_hse06": ["Here the spin changes on the atoms beside the Gd, and hardly on the Gd itself."]}, {"charges": "0/−1", "above_valence_edge_in_hse06_ev": 4.91, "below_conduction_edge_in_hse06_ev": 0.38, "above_valence_edge_in_r2scan_ev": 4.12, "notes_on_hse06": ["Here a carrier lies mainly on the film's atoms beyond the defect's first neighbours at charge −1, in a trap that the film has anyway or that the defect made."]}], "vertical_levels": [{"from_charge": "+1", "to_charge": "0", "above_valence_edge_in_hse06_ev": 2.3, "below_conduction_edge_in_hse06_ev": 3.0}], "states_in_hse06": [{"charge": "+1", "unpaired_electrons": 8, "carriers": "on or beside the defect", "lowest_of_the_charges_tried_at_fermi_levels": "below 0.69 eV", "formation_energy_in_r2scan_ev": 0.32, "correction_included_in_hse06_ev": 0.16, "bonds_of_the_added_Gd": "O at 2.16, O at 2.21, O at 2.27, O at 2.30, O at 2.36, O at 2.71 Å", "atoms_with_most_spin": [{"atom": "Gd105", "spin": 6.99}, {"atom": "O24", "spin": 0.59, "from_the_added_atom_angstrom": 2.4, "bonds": "Y at 2.24, Y at 2.31, Gd at 2.36 Å"}, {"atom": "O50", "spin": 0.39, "from_the_added_atom_angstrom": 4.0, "bonds": "Y at 2.22, Y at 2.34, Y at 2.38, Y at 2.49 Å"}], "other_minima": [{"uncorrected_energy_over_this_in_hse06_ev": -0.16, "unpaired_electrons": 8, "carriers": "some trapped elsewhere in the film"}, {"uncorrected_energy_over_this_in_hse06_ev": 0.33, "unpaired_electrons": 8}], "unpaired_electrons_tried_in_either_method": [8], "starts": {"HSE06": 4, "r²SCAN": 8}, "largest_force_ev_per_angstrom": 0.032, "relaxed_positions_of_atoms_that_moved_over_0.15_angstrom": {"O24": [4.21, 7.75, 2.65], "O50": [6.41, 7.69, 3.2], "Y66": [5.53, 9.5, 1.93]}}, {"charge": "0", "unpaired_electrons": 7, "carriers": "on or beside the defect", "lowest_of_the_charges_tried_at_fermi_levels": "above 0.69 eV and below 4.91 eV", "formation_energy_in_r2scan_ev": 0.36, "bonds_of_the_added_Gd": "O at 2.16, O at 2.25, O at 2.26, O at 2.29, O at 2.31, O at 2.86 Å", "atoms_with_most_spin": [{"atom": "Gd105", "spin": 6.99}], "unpaired_electrons_tried_in_either_method": [7], "starts": {"HSE06": 1, "r²SCAN": 11}, "largest_force_ev_per_angstrom": 0.019}, {"charge": "−1", "unpaired_electrons": 8, "carriers": "some trapped elsewhere in the film", "lowest_of_the_charges_tried_at_fermi_levels": "above 4.91 eV", "formation_energy_in_r2scan_ev": 4.49, "correction_included_in_hse06_ev": 0.04, "bonds_of_the_added_Gd": "O at 2.17, O at 2.22, O at 2.27, O at 2.29, O at 2.31, O at 2.85 Å", "atoms_with_most_spin": [{"atom": "Gd105", "spin": 6.99}, {"atom": "Y89", "spin": 0.34, "from_the_added_atom_angstrom": 3.8, "bonds": "O at 2.17, O at 2.21, O at 2.27, O at 2.27, O at 2.75, O at 2.92 Å"}, {"atom": "Y87", "spin": 0.18, "from_the_added_atom_angstrom": 4.1, "bonds": "O at 2.22, O at 2.26, O at 2.29, O at 2.32, O at 2.34, O at 2.34 Å"}, {"atom": "Y90", "spin": 0.1, "from_the_added_atom_angstrom": 5.5, "bonds": "O at 2.16, O at 2.24, O at 2.29, O at 2.32, O at 2.40, O at 2.43 Å"}], "other_minima": [{"uncorrected_energy_over_this_in_hse06_ev": 0.28, "unpaired_electrons": 8}], "unpaired_electrons_tried_in_either_method": [8], "starts": {"HSE06": 2, "r²SCAN": 10}, "largest_force_ev_per_angstrom": 0.018, "relaxed_positions_of_atoms_that_moved_over_0.15_angstrom": {"O2": [4.75, 6.41, 10.13], "O40": [5.34, 5.15, 7.68], "O57": [2.07, 7.8, 8.47], "O60": [2.85, 6.08, 6.26], "Y89": [3.18, 4.26, 9.44]}}]}